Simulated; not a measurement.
{"formula": "Ti2NiPdAu2Al2", "space_group": "P-4m2", "property": "plasma frequency and Fermi velocity", "method": {"name": "r²SCAN", "program": "The DFT code and BoltzTraP2 26.3.1", "known_error": "In our tests on 28 metals, its plasma frequencies missed the measured ones by 13% in the median and were mostly too high, most of all in the magnets Fe and FeSn, at 1.7 and 2.6 times the measured."}, "notes": ["BoltzTraP2 interpolated the bands from 168 irreducible k-points. The sums over the Fermi surface are at 300 K, without spin–orbit coupling. The plasma frequency is Drude's, unscreened. All electrons are taken to have one mean free path λ, which isn't calculated. Correlations that make electrons heavier are left out."], "values": {"plasma_frequency_eV": 4.3, "rms_fermi_velocity_1e5_m_per_s": 4.33, "resistivity_times_mean_free_path_1e-16_ohm_m2": 12.1, "lowest_plasma_frequency_eV": 4.17, "highest_plasma_frequency_eV": 4.36, "resistivity_times_mean_free_path_along_best_axis_1e-16_ohm_m2": 11.8, "resistivity_times_mean_free_path_along_worst_axis_1e-16_ohm_m2": 12.7}, "structure": {"cell": {"a": 4.36, "c": 6.374}, "sites": [["Ti", "2g", 0, 0.5, 0.2384], ["Ni", "1a", 0, 0, 0], ["Pd", "1c", 0.5, 0.5, 0.5], ["Au", "1b", 0.5, 0.5, 0], ["Au", "1d", 0, 0, 0.5], ["Al", "2g", 0, 0.5, 0.7546]], "relaxed_in": "r²SCAN", "starting_structure": "a calculated one from the Open Quantum Materials Database"}, "ground_state": {"method": "r²SCAN", "program": "dft", "energy_above_hull_meV_per_atom": 95, "magnetic_order": "none"}, "notes_on_the_results": {"notes": ["The plasma frequency is 4.36 eV in the ab plane and 4.17 along c, with a root mean square of 4.30. On their own k-mesh, these sums have 0.57 states per eV and atom at the Fermi level.", "The resistivity times λ is 11.8 × 10⁻¹⁶ Ω m² in the ab plane and 12.7 along c, with a harmonic mean of 12.1."]}, "run_times": {"this_property": ["r²SCAN single point with band energies, 2 runs (8 atoms, 384 k-points): 19 s (bands at 75 k-points) and 27 s (bands at 168 k-points) on 4 vCPUs (AMD EPYC).", "r²SCAN single point with band energies (8 atoms, 384 k-points, bands at 320 k-points): 14 s on 16 vCPUs (AMD EPYC).", "BoltzTraP2, band interpolation and Boltzmann transport, 2 runs (8 atoms, 8 bands): 4 s (75 irreducible k-points) and 4 s (168 irreducible k-points) on 4 vCPUs (AMD EPYC).", "Together these used 7.3 vCPU-minutes."]}}